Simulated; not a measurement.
{"film": "amorphous Ga–Zn oxide (Ga:Zn = 1:1)", "defect": "an added H₂ molecule", "series": "H₂ molecules in amorphous Ga–Zn oxide (Ga:Zn = 1:1), from site to site", "method": "Plane-wave PAW DFT in our DFT code, at the one k-point (¼, ¼, ¼) and at the film's own fixed lattice. r²SCAN found the structures, with the middle of a smooth cutoff at 330 eV in the searches and then at 540 eV. HSE06, DD-PBE0 and HISS are single points at those structures, at 510 eV. DD-PBE0 has 1/ε∞ = 0.306 of exact exchange, by the film's calculated ε∞, and HISS is a double range-separated hybrid. An even number of electrons was relaxed without spin, and then tested for a lower magnetic state in r²SCAN, but in the hybrids only at saddles with a narrow gap. \"HSE06, relaxed\" is no single point, but has each structure converged again in HSE06. At each charge DFT relaxed starting structures about the site, and for a full shell that stayed there a learned potential proposed more. The lowest form at the site was taken, which needn't be the lowest in the cell. Where hops were searched, it then settled, step by step, into any lower minimum that it reaches with its electrons kept, either over less than 0.2 eV or, if that minimum is no hop away, by a way no higher than its lowest hop. Values are for the settled form unless they say otherwise. Only intact H₂ was searched, and a split pair may lie lower. Its turning is treated as a harmonic vibration, which is crude in a wide void. A formation energy has the Fermi level at the conduction edge, counts O from ½O₂ and H from ½H₂ at rest, and has Kumagai and Oba's correction for a charge's images. A level (q/q′) is the Fermi level at which those charges tie. Levels are counted from the same method's conduction edge in the perfect cell, with its atoms at rest, so a negative one is in the gap and a positive one in the band. That edge is at Γ, from a 2×2×2 mesh. Electrons that spread over more than a quarter of the atoms are the band's, and give no value. Atoms' shares and charges, lengths and harmonic wavenumbers are r²SCAN's. A free energy adds the ideal gas and three modes for each atom that comes or goes, and no other change in the film's vibrations or edges. To see whether the glass itself had relaxed, each full shell's form was undone, with any missing O put back in the best of up to 25 holes. A form one hop away wasn't, and may include such a gain. It's the end of one of the lowest few hops, and others may end lower. In, Ga and Zn count as bonded to O within 2.65, 2.35 and 2.5 Å, and to H within 2.45, 2.2 and 2.25. A bond to O is broken or made if it passes that by 0.15 Å on both sides. Coordinates are in Å from the O, the vacant site, the H or the middle of two H.", "film's_making": "The film is modelled by 8 cubic, periodic and stoichiometric cells of 162 atoms, with no surface and no hydrogen of their own. A learned potential cooled each from a melt, at 10 K/ps from 1,900 to 700 K, at no pressure. r²SCAN relaxed the cells to zero pressure, though a cube keeps a shear stress of about 1 GPa, and aged them: it put a vacancy (neutral, and +2) or a proton at each O, or a hydride beside each metal atom, relaxed, undid that and relaxed again, and kept any form that was over 0.04 eV lower with no O–O or metal–metal bond. A wider search can still find lower ones. A sputtered or ALD film isn't made so, and its structure may differ.", "known_errors": "At 34 sites r²SCAN's search was repeated with twice the effort and another seed. Of their 60 forms, 49 kept their energy within 0.05 eV. Seven came out lower, by up to 0.4 eV (about 30% of r²SCAN's gap), and four higher, by up to 0.75. Forms in five compositions were relaxed again in cells eight times as large, in r²SCAN at the lower cutoff and with no new search. Some bare vacancies then gave their electrons to the band, and fell by 0.4 to 1.5 eV (30% of r²SCAN's gap or more), so the small cell can hold forms that a film wouldn't. They were all three neutral ones whose filled level lay within 0.3 eV of the conduction edge, three of 13 from there to 0.7, and seven of nine at +1 within 0.6, but none of 13 deeper forms. With electrons kept at the defect, 39 levels moved by 0.05 eV (root mean square; 4% of that gap), and 81 formation energies by 0.06, but 20 others, in which more than five atoms move over 0.5 Å, by 0.18 (15%). At the same structures, 16 r²SCAN levels differed in VASP by 0.04 eV, and 40 formation energies by 0.07 (root mean squares; 3 and 5% of the gap). From each method's conduction edge, 29 levels lay on average 0.57 eV higher in r²SCAN than in the RPA with G₀W₀'s edge, and 0.40 higher in HSE06 (19 and 14% of G₀W₀'s gap). DD-PBE0's and HISS's differed from the RPA's by 2 and 5% of it (root mean squares), though their gaps are 17% wider.", "lab_check": "We found no measured energy of H₂ in such a film, so that is unchecked. In crystalline ZnO, r²SCAN's harmonic H–H stretch was 1.4% under the one that measured lines imply.", "cell": {"atoms": "Ga36 Zn36 O90", "side_Å": 12.7, "film's_density_g/cm³": 5.17}, "site": "cell 5, site 101, an O that was chosen beside its cell's widest void", "cell's_gap_eV": {"r²SCAN": 1.92, "HSE06": 3.17, "DD-PBE0": 4.44, "HISS": 4.1, "HSE06, relaxed": 3.19}, "charges": [{"charge": "0", "starting_structures": "33, of which 2 went to another place or bonding", "hydrogen_is": "H₂", "hydrogen": [{"nearest_O_Å": 2.297, "other_H_Å": 0.753, "Bader_charge_e": -0.06}, {"nearest_O_Å": 2.152, "other_H_Å": 0.753, "Bader_charge_e": 0.05}], "from_the_chosen_site_Å": 2.9, "film's_change": {"furthest_move": "O by 0.09 Å"}, "atoms_within_3.5_Å_xyz": "H 0.04 0.37 0.07; H -0.04 -0.37 -0.07; Zn 1.59 0.16 1.74; O -0.69 -2.04 -1.25; O -0.38 2.62 0.26; O 2.38 1.44 0.49; O 2.07 -1.60 1.10; Ga -2.03 2.01 -0.22; Zn -2.22 -0.95 -1.61; O -2.18 0.96 -1.72; O 0.13 0.95 2.94; O -2.59 -1.71 1.28; Ga -0.17 2.64 2.10; Ga -0.47 -3.39 -0.02; Ga 2.89 1.37 -1.25; O -2.94 1.35 1.22; O 3.00 -0.42 -1.68", "H's_wavenumbers_cm⁻¹": [4217, 671, 531, 432, 400, 132], "formation_energy_eV": {"r²SCAN": 0.07, "HSE06": 0.17, "DD-PBE0": 0.15, "HISS": 0.11, "HSE06, relaxed": 0.17}, "to_add_for_a_free_energy_eV": {"for its H, against 0.05 bar of H₂": {"100 °C": 0.58, "250 °C": 0.79, "400 °C": 0.99}}}], "note_on_the_runs": "A run of rough relaxations has up to four, with the time of all and the steps of the longest.", "run_times": ["rough r²SCAN relaxations of a search, in our DFT code, 11 runs (162 to 164 atoms): 54 to 2,016 s each on 4 vCPUs (AMD EPYC, Intel Xeon).", "relaxations with a learned potential, and not DFT (164 atoms): 4 s on one shared H100.", "r²SCAN relaxation and single point, in our DFT code, 2 runs (162 to 164 atoms): 131 to 185 s each on 8 vCPUs (AMD EPYC).", "single points in HSE06, DD-PBE0, HISS, with the search for lower states, in our DFT code, 2 runs (162 to 164 atoms): 40 to 45 s each on one H100.", "HSE06 relaxation and single point, in our DFT code, 2 runs (162 to 164 atoms): 22 to 32 s each on one H100.", "r²SCAN force constants by finite differences, in our DFT code (164 atoms): 343 s on 8 vCPUs (AMD EPYC).", "the molecule H₂ in each method, in our DFT code (2 atoms): 50 s on one H200.", "single points in r²SCAN, HSE06, DD-PBE0, HISS, with the search for lower states, in our DFT code (162 atoms): 117 s on one H100.", "single points in HSE06, with the search for lower states, in our DFT code (162 atoms): 39 s on one H100."]}